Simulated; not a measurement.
{"material": "amorphous Si₆₉H₂₃N₈ at 2.060 g/cm³", "family": "covalent amorphous films", "design": {"base": "Si", "second": "H", "second_percent": 23, "third": "N", "third_percent": 8, "fourth": null, "fourth_percent": 0, "packing": 90}, "nominal_atomic_percent": {"H": 23.0, "N": 8.0, "Si": 69.0}, "method": "One cell of this glass, which learned potentials quenched from the melt and DFT then relaxed. One cell's values scatter about the glass's. Springs hindered gas molecules from forming while it was hot, and where there is Si they also hinder any O from bonding to C or H. The density is an input. So fast a quench leaves far more dangling bonds than a real film has, and the composition may really crystallise or unmix. VASP then calculated the cells in r²SCAN+rVV10 at one k-point, without spin. A cell counts as relaxed if no force is over 0.15 eV/Å. A learned potential proposes how the ions follow a strain or a field, and directions in which it slides are pinned. That can leave one cell's modulus a fifth too high. The moduli are Voigt's averages, an upper bound. Neighbours are counted within 0.4 Å of the sum of their covalent radii but not across four-membered rings, and their means are over the atoms other than hydrogen. The mean bond length averages each kind of bond's median, and leaves out bonds to hydrogen. The formation energy is from the elements' crystals and molecules, whose runs had their own cutoff and k-meshes, with no correction. The electrons' responses are plain r²SCAN's. The spectrum is of independent electrons on a finer mesh, with the empty bands raised by HSE06's shift. The index is at 633 nm, from ε∞ in a finite field, with that spectrum's dispersion. A defect's absorption can pull a cell's index below √ε∞.", "check_against_measurements": {"summary": "Against measurements on deposited films, at their measured densities, this method's mean error, and its root-mean-square error in a change, were: Young's modulus 15% high and 31% (9 cases, and 4 with no value); index 31% high and 76% (10 cases, and 7 with no value); dielectric constant κ 4% low and 23% (13 cases, and 1 with no value). Over amorphous materials of all sorts, they were 1% high and 2% for 50 bond lengths, and 1% high and 13% for 53 coordination numbers. The index did no better than predicting no change. No formation energy or thermal conductivity was compared.", "properties": {"Young's modulus": {"bar": "missed, with an error in a change of 31%, against a bar of 22% and 143% for predicting no change", "least_change_taken_as_resolved": "37%"}, "dielectric constant κ": {"bar": "missed, with an error in a change of 23%, against a bar of 15% and 40% for predicting no change", "least_change_taken_as_resolved": "27%"}, "mean bond length": {"bar": "missed, with an error in a change of 2.7% among films, against a bar of 2% and 22% for predicting no change", "least_change_taken_as_resolved": "4%"}, "mean coordination number": {"bar": "missed, with an error in a change of 13% (15% among films), against a bar of 10% and 69% for predicting no change", "least_change_taken_as_resolved": "17%"}}, "failed": {"refractive index": "an error in a change of 76%, against a bar of 3.5% and 18% for predicting no change"}}, "atoms_in_the_cell": {"H": 28, "N": 10, "Si": 84}, "density_g_per_cm3": 2.06, "youngs_modulus_gpa": 81.992, "mean_coordination": 3.862, "mean_bond_length_angstrom": 2.262, "formation_energy_ev_per_atom": 0.078, "pressure_gpa": -0.153, "bulk_modulus_gpa": 52.593, "shear_modulus_gpa": 33.057, "failures": [], "structure_from_the_learned_potential": {"cubic_cell_side_angstrom": 12.677, "positions_angstrom": {"H": [[6.401, 1.272, 4.417], [6.805, 10.078, 11.663], [7.617, 6.376, 4.464], [4.79, 7.668, 8.509], [4.485, 9.57, 1.673], [6.588, 10.179, 1.458], [1.234, 6.847, 7.762], [3.582, 6.992, 6.369], [11.899, 7.266, 4.049], [6.961, 10.074, 6.496], [5.031, 9.121, 3.819], [6.381, 9.257, 9.619], [8.319, 6.812, 6.731], [8.818, 9.342, 7.822], [1.139, 6.241, 3.365], [6.215, 7.663, 5.933], [2.565, 5.402, 7.122], [7.854, 8.577, 2.916], [10.415, 4.522, 2.623], [8.022, 3.301, 9.32], [9.697, 6.664, 3.489], [9.731, 4.052, 0.262], [1.008, 6.786, 5.53], [11.047, 8.6, 8.093], [8.642, 8.991, 10.514], [9.423, 8.017, 5.495], [7.574, 6.781, 0.074], [10.465, 10.717, 9.55]], "N": [[10.427, 6.412, 0.984], [5.306, 11.37, 8.533], [7.968, 5.148, 2.12], [9.96, 12.677, 7.868], [10.447, 0.393, 10.647], [4.455, 8.594, 8.19], [9.044, 8.92, 5.252], [8.086, 11.519, 9.867], [0.493, 7.397, 1.364], [4.133, 10.03, 10.679]], "Si": [[6.939, 5.619, 0.762], [11.994, 8.527, 11.366], [10.676, 9.665, 2.11], [0.897, 1.41, 4.598], [1.498, 7.646, 10.989], [12.603, 10.783, 11.554], [2.087, 3.136, 8.966], [8.852, 9.441, 3.624], [6.476, 12.66, 5.188], [0.445, 4.565, 9.761], [11.973, 8.968, 6.737], [4.284, 1.613, 2.213], [0.302, 0.104, 6.463], [1.211, 12.059, 2.083], [0.087, 4.501, 12.078], [1.849, 11.578, 7.776], [7.332, 11.469, 1.556], [4.212, 5.492, 3.614], [1.673, 8.536, 1.984], [1.535, 9.451, 6.729], [4.909, 6.357, 1.594], [2.559, 3.957, 6.771], [9.719, 12.004, 9.452], [8.026, 11.632, 3.733], [3.46, 11.56, 11.266], [10.636, 3.532, 3.875], [1.31, 6.293, 0.232], [8.441, 9.946, 6.517], [11.682, 11.019, 5.574], [3.192, 9.019, 11.705], [4.084, 12.244, 7.539], [10.421, 3.362, 7.219], [11.597, 1.479, 3.248], [3.607, 8.432, 6.704], [10.963, 12.38, 12.198], [7.541, 4.544, 10.027], [10.536, 5.181, 12.379], [8.17, 10.261, 11.127], [4.81, 2.678, 11.469], [1.675, 9.37, 4.209], [9.668, 11.941, 6.299], [0.554, 6.722, 9.074], [5.067, 9.799, 9.231], [9.368, 10.958, 0.443], [1.059, 1.469, 10.35], [4.38, 3.399, 9.341], [8.575, 2.693, 4.471], [4.666, 3.306, 5.919], [7.145, 6.511, 5.858], [3.869, 8.331, 1.127], [8.129, 3.057, 6.734], [11.632, 4.624, 5.632], [2.787, 0.398, 3.564], [1.954, 5.017, 3.424], [5.333, 0.394, 11.355], [6.35, 4.622, 6.882], [5.14, 3.349, 3.576], [11.259, 1.188, 7.687], [7.383, 3.511, 2.655], [9.593, 0.579, 4.295], [1.452, 11.864, 10.078], [7.927, 2.15, 0.836], [11.035, 7.508, 9.478], [6.616, 12.33, 9.32], [3.221, 2.824, 0.51], [4.246, 11.93, 5.172], [6.132, 0.641, 0.904], [5.612, 5.381, 8.958], [1.013, 2.383, 12.534], [1.038, 3.672, 5.105], [7.052, 1.003, 7.371], [1.763, 10.551, 0.351], [10.929, 3.871, 9.414], [9.678, 5.64, 10.258], [12.35, 0.904, 1.088], [12.218, 6.964, 5.474], [11.512, 7.814, 0.92], [4.875, 1.766, 7.656], [3.979, 9.677, 4.73], [11.457, 1.646, 9.942], [3.006, 5.007, 1.274], [6.845, 3.695, 12.108], [12.49, 10.66, 3.385], [9.518, 5.817, 2.305]]}}, "structure_relaxed_by_dft": {"cubic_cell_side_angstrom": 12.677, "positions_angstrom": {"H": [[6.4, 1.317, 4.428], [6.726, 10.235, 11.697], [8.145, 6.184, 4.842], [4.913, 7.672, 8.322], [4.567, 9.552, 1.458], [6.626, 10.124, 1.536], [0.867, 6.952, 7.786], [3.665, 7.008, 6.176], [11.905, 7.3, 4.01], [7.006, 10.054, 6.477], [5.045, 9.316, 3.628], [6.401, 9.267, 9.601], [7.956, 7.153, 7.028], [8.854, 9.383, 7.897], [1.296, 6.427, 3.425], [6.235, 7.548, 5.375], [2.537, 5.464, 7.208], [7.874, 8.559, 3.03], [10.489, 4.532, 2.666], [7.969, 3.227, 9.323], [9.699, 6.678, 3.54], [9.893, 3.895, 0.523], [0.994, 6.83, 5.546], [11.206, 9.083, 7.887], [8.498, 8.971, 10.602], [9.375, 7.955, 5.555], [7.629, 6.735, 0.105], [10.445, 10.667, 9.565]], "N": [[10.459, 6.357, 1.043], [5.317, 11.385, 8.512], [7.99, 5.105, 2.149], [9.999, 12.669, 7.879], [10.482, 0.353, 10.654], [4.596, 8.604, 7.994], [9.156, 8.917, 5.324], [8.09, 11.534, 9.881], [0.514, 7.382, 1.354], [4.064, 9.944, 10.533]], "Si": [[6.973, 5.565, 0.765], [11.864, 8.433, 11.326], [10.665, 9.644, 2.109], [0.904, 1.49, 4.592], [1.411, 7.581, 10.91], [12.584, 10.681, 11.582], [2.062, 3.179, 8.981], [8.9, 9.427, 3.696], [6.476, 0.023, 5.204], [0.369, 4.586, 9.74], [12.001, 9.077, 6.617], [4.288, 1.617, 2.226], [0.339, 0.174, 6.458], [1.228, 12.109, 2.027], [0.092, 4.484, 12.056], [1.864, 11.555, 7.74], [7.321, 11.446, 1.619], [4.267, 5.411, 3.523], [1.717, 8.522, 1.938], [1.575, 9.427, 6.63], [4.949, 6.358, 1.566], [2.542, 4.026, 6.808], [9.739, 11.974, 9.457], [8.045, 11.634, 3.788], [3.433, 11.462, 11.19], [10.632, 3.578, 3.929], [1.311, 6.285, 0.19], [8.491, 9.941, 6.565], [11.712, 11.118, 5.503], [3.18, 8.876, 11.549], [4.084, 12.281, 7.545], [10.401, 3.402, 7.264], [11.591, 1.513, 3.254], [3.669, 8.447, 6.552], [10.988, 12.34, 12.21], [7.531, 4.466, 10.075], [10.534, 5.048, 12.49], [8.117, 10.292, 11.17], [4.774, 2.63, 11.488], [1.687, 9.455, 4.115], [9.684, 11.952, 6.299], [0.182, 6.758, 9.092], [5.1, 9.775, 9.127], [9.352, 10.975, 0.474], [1.056, 1.452, 10.313], [4.352, 3.427, 9.389], [8.587, 2.707, 4.536], [4.647, 3.346, 5.955], [7.178, 6.53, 5.915], [3.873, 8.308, 1.015], [8.094, 3.1, 6.786], [11.622, 4.705, 5.687], [2.771, 0.443, 3.566], [2.001, 5.137, 3.487], [5.295, 0.342, 11.366], [6.309, 4.675, 6.958], [5.207, 3.284, 3.622], [11.279, 1.213, 7.69], [7.44, 3.457, 2.69], [9.597, 0.607, 4.329], [1.372, 11.815, 10.063], [7.915, 2.071, 0.844], [10.636, 7.536, 9.487], [6.624, 12.344, 9.329], [3.213, 2.819, 0.529], [4.234, 12.003, 5.173], [6.091, 0.585, 0.923], [5.598, 5.423, 9.077], [1.03, 2.372, 12.493], [1.03, 3.75, 5.123], [7.036, 1.04, 7.393], [1.764, 10.491, 0.364], [10.86, 3.844, 9.481], [9.63, 5.552, 10.431], [12.344, 0.94, 1.067], [12.199, 7.029, 5.453], [11.521, 7.78, 0.921], [4.846, 1.812, 7.695], [4.005, 9.767, 4.602], [11.448, 1.639, 9.953], [2.984, 4.999, 1.286], [6.818, 3.623, 12.131], [12.488, 10.751, 3.316], [9.521, 5.821, 2.362]]}}, "run_times": ["melt and quenches on learned NEPs in LAMMPS, and an anneal on PET-MAD-S 1.6, 6 runs (117 to 122 atoms): 4,908 to 8,279 s each on 4 vCPUs (AMD EPYC).", "r²SCAN+rVV10 relaxation in VASP, 6 runs (117 to 122 atoms): 880 to 2,607 s each on 16 vCPUs (AMD EPYC, Intel Xeon).", "r²SCAN response to a field in VASP, 4 runs (117 to 122 atoms): 1,360 to 2,689 s each on 16 vCPUs (AMD EPYC, Intel Xeon).", "r²SCAN+rVV10 force constants in VASP, 4 runs (117 to 122 atoms): 666 to 1,088 s each on 16 vCPUs (AMD EPYC, Intel Xeon).", "r²SCAN+rVV10 elastic constants in VASP, 6 runs (117 to 122 atoms): 1,036 to 2,330 s each on 16 vCPUs (AMD EPYC).", "HSE06 levels in VASP, 4 runs (117 to 122 atoms): 104 to 165 s each on 16 vCPUs (AMD EPYC).", "r²SCAN optical spectrum in VASP, 4 runs (117 to 122 atoms): 689 to 1,137 s each on 16 vCPUs (AMD EPYC)."]}